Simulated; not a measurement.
{"formula": "C24H16Br4Cu2FeN8", "space_group": "P-1", "property": "orbital make-up of the electronic states", "method": {"name": "r²SCAN+rVV10, with Löwdin's projections of the states", "program": "our DFT code", "known_error": "In our tests on 61 crystals, our DFT code and VASP agreed within 0.05 eV on a centre and 1 point on a share nine times in ten, but another choice of orbitals often changes a share by 10 to 60% of itself, and typically moves a centre by 0.1 eV, or by 0.3 for an early metal's d and 0.7 for a metal's p."}, "notes": ["Our DFT code projects the states on free atoms' orbitals, made orthogonal by Löwdin's method, and our own script averages over energy, so counts and shares are approximate.", "A shell's centre is the mean energy of the middle 80% of its filled states, over all its element's atoms, and its marks are the means around their 10% and 90% points. Its count includes its share of the bonds, so a formally empty shell has one too.", "What a shell has below the lowest energy that is counted, as in the 2s bands of N, O and F, is left out, so its count can be short.", "Energies are from the valence-band top, and states are counted down to −12 eV. A shell may have gaps between its marks, so its centre is a mean and needn't be a level. Weight in a distant band can pull a mark far out, and the centre too.", "The shares of the highest filled and the lowest empty state are means over any states that are degenerate with them. Those within 0.3 eV can differ, since a flatter band nearby can outweigh that state.", "The rest of the states lies in shells that aren't named, such as most elements' outer s, or in no orbital, as between the atoms. Most metals' empty p shells aren't projected on, so their neighbours' counts and shares take in part of that weight.", "These states are calculated without spin–orbit coupling, which would split Br 4p.", "The remaining notes are on the crystal's structure and ground state.", "r²SCAN+rVV10 puts Cu's and Ag's filled d levels too high, so such a compound's gap is typically 0.6 to 1.1 eV too narrow, and can close."], "caution": "The crystal's structure or ground state is in some doubt; see the notes after the results.", "values": {"filled_shells": {"Cu 3d": {"electrons_per_atom": 9.6, "centre_eV": -1.71, "lower_mark_eV": -4.4, "upper_mark_eV": -0.8}, "Fe 3d": {"electrons_per_atom": 6.5, "centre_eV": -1.14, "lower_mark_eV": -5.9, "upper_mark_eV": 0.0}, "C 2p": {"electrons_per_atom": 2.5, "centre_eV": -5.66, "lower_mark_eV": -9.0, "upper_mark_eV": -2.6}, "N 2p": {"electrons_per_atom": 3.4, "centre_eV": -5.21, "lower_mark_eV": -8.4, "upper_mark_eV": -2.9}, "H 1s": {"electrons_per_atom": 0.6, "centre_eV": -7.02, "lower_mark_eV": -9.7, "upper_mark_eV": -4.6}, "Br 4p": {"electrons_per_atom": 4.9, "centre_eV": -3.92, "lower_mark_eV": -7.0, "upper_mark_eV": -2.3}}, "shares_within_0.3_eV_of_the_valence_band_top_percent": {"Fe 3d": 71, "C 2p": 13, "Cu 3d": 11, "N 2p": 3, "the rest": 2}, "shares_within_0.3_eV_of_the_conduction_band_bottom_percent": {"C 2p": 65, "N 2p": 25, "Fe 3d": 2, "Cu 3d": 1, "Br 4p": 1, "H 1s": 1, "the rest": 6}, "shares_of_the_highest_filled_state_percent": {"Fe 3d": 67, "Cu 3d": 13, "C 2p": 13, "N 2p": 3, "the rest": 3}, "shares_of_the_lowest_empty_state_percent": {"C 2p": 65, "N 2p": 25, "Br 4p": 1, "Cu 3d": 1, "the rest": 7}}, "structure": {"cell": {"a": 7.65, "b": 8.305, "c": 10.06, "alpha": 88.36, "beta": 90.59, "gamma": 89.23}, "sites": [["Cu", "2i", 0.506, 0.7118, 0.8185], ["Fe", "1a", 0, 0, 0], ["C", "2i", 0.0097, 0.4497, 0.7908], ["C", "2i", 0.0129, 0.674, 0.1161], ["C", "2i", 0.0558, 0.1331, 0.7315], ["C", "2i", 0.0624, 0.4133, 0.6636], ["C", "2i", 0.0834, 0.2523, 0.6348], ["C", "2i", 0.2979, 0.8102, 0.8727], ["C", "2i", 0.2814, 0.1857, 0.1477], ["C", "2i", 0.4133, 0.7259, 0.3775], ["C", "2i", 0.42, 0.5659, 0.3428], ["C", "2i", 0.458, 0.3634, 0.8585], ["C", "2i", 0.4674, 0.8462, 0.2897], ["C", "2i", 0.4683, 0.2009, 0.8319], ["N", "2i", 0.0118, 0.1699, 0.8561], ["N", "2i", 0.1835, 0.8831, 0.9193], ["N", "2i", 0.1674, 0.1152, 0.0991], ["N", "2i", 0.4854, 0.5212, 0.2261], ["H", "2i", 0.0131, 0.426, 0.183], ["H", "2i", 0.052, 0.6507, 0.0156], ["H", "2i", 0.0722, 0.0068, 0.7112], ["H", "2i", 0.0874, 0.508, 0.5904], ["H", "2i", 0.3727, 0.4711, 0.4087], ["H", "2i", 0.4012, 0.4039, 0.9504], ["H", "2i", 0.4235, 0.1125, 0.9045], ["H", "2i", 0.4607, 0.9721, 0.3146], ["Br", "2i", 0.1559, 0.1959, 0.4623], ["Br", "2i", 0.3349, 0.7746, 0.5504]], "relaxed_in": "r²SCAN+rVV10", "starting_structure": "a measured one from the Crystallography Open Database"}, "ground_state": {"method": "r²SCAN+rVV10", "program": "our DFT code", "energy_above_hull_meV_per_atom": 339, "magnetic_order": "none"}, "notes_on_the_results": {"notes": ["The remaining notes are on the crystal's structure and ground state.", "Its volume ends 11% smaller and its cell's a ends 7% shorter than in the measured structure from which it began. The calculation leaves out thermal and zero-point expansion.", "An atom of Fe has a shortest bond of 1.90 Å, against 2.16 in the starting structure. So it may have ended in a lower spin state than the real crystal's, and then the structure, moments and gap aren't the real one's."]}, "run_times": {"this_property": ["Our DFT code, r²SCAN+rVV10 single point with density of states (55 atoms, 36 k-points, 336-point k-mesh for the density of states): 3.6 min on 16 vCPUs (AMD EPYC)."]}}